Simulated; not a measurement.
{"formula": "Cs3Bi2F9", "space_group": "P321", "property": "refractive index and optical absorption", "method": {"name": "r²SCAN by independent particles, moved to HSE06's gap, without excitons, local fields, phonons or spin–orbit coupling", "program": "dft", "known_error": "In our tests on 54 crystals with direct gaps over 1.2 eV, it missed the refractive index measured below the gap by 3% on average, while Abbe numbers were about a quarter too high, and absorption near the edge was often only half the measured."}, "notes": ["The onsets share the error of HSE06's gap. In our tests on 56 compounds of Tl, Pb or Bi, HSE06 without spin–orbit coupling missed the measured gap by 0.5 eV on average, and was usually too wide.", "The remaining notes are on the crystal's structure and ground state.", "Without spin–orbit coupling, the gap in r²SCAN of a compound of Pb, Bi or Po can be far wider than the real one, as it is in PbTe and Bi₂Te₃.", "With spin–orbit coupling a gap in r²SCAN is usually too narrow, so it needn't be nearer the real one than the gap without."], "caution": "Some of these results are doubtful; see the notes after them.", "structure": {"cell": {"a": 7.107, "c": 8.028}, "sites": [["Cs", "1a", 0, 0, 0], ["Cs", "2d", "1/3", "2/3", 0.3727], ["Bi", "2d", "1/3", "2/3", 0.8653], ["F", "3e", 0.4095, 0, 0], ["F", "6g", 0.124, 0.7148, 0.7021]], "relaxed_in": "r²SCAN", "starting_structure": "a calculated one, made by putting other elements into a structure from the Materials Project or the Crystallography Open Database and relaxing it with the learned potential PET-OMat"}, "values": {"refractive_index_at_long_wavelengths": 1.54, "electronic_permittivity": 2.36, "refractive_index_at_589_nm": 1.55, "refractive_index_at_589_nm_by_polarisation": {"across c": 1.56, "along c": 1.55}, "birefringence_at_long_wavelengths": 0.01, "birefringence_at_589_nm": 0.011, "abbe_number": 42, "onset_of_direct_absorption_at_1_per_μm_eV": 5.95, "onset_above_band_gap_eV": 0.11, "onset_of_direct_absorption_at_10_per_μm_eV": 6.01, "direct_absorption_at_589_nm_per_μm": 0, "efficiency_of_an_ideal_solar_cell_0.5_μm_thick_by_direct_absorption_percent": 0.0}, "ground_state": {"method": "r²SCAN", "program": "dft", "energy_above_hull_meV_per_atom": 37, "magnetic_order": "none"}, "notes_on_the_results": {"notes": ["Every transition is moved up by 0.77 eV, which makes the least direct gap 5.95 eV, as in HSE06. The band gap in HSE06 is 5.84 eV, and without phonons nothing is absorbed between the two.", "The transition across r²SCAN's least direct gap, at Γ, is allowed: its Kane energy 2|p|²/m is 1.25 eV, as a mean over polarisations (0.00 across c and 3.8 along c). Another strong transition lies only 0.14 eV higher, and isn't counted.", "The polarisations' onsets lie close together: their spread, from where one reaches 1 per μm to where all do, is 0.01 eV.", "Up to 13 eV, the mean ε₂, smoothed by 0.1 eV, has peaks of 2.0 at 6.4 eV, 2.9 at 9.0 eV and 1.4 at 10.7 eV.", "Spin–orbit coupling, which is left out, narrows the least direct gap by 1.18 eV, and may move the onsets by as much."]}, "run_times": {"this_property": ["HSE06 single point with band energies (14 atoms, 18 k-points, bands at 2 k-points): 17 s on 16 vCPUs (AMD EPYC).", "r²SCAN single point with independent-particle optics (14 atoms, 4×4×4 k-mesh, 125 bands, k·p interpolation between the k-points): 50 s on 4 vCPUs (Intel Xeon).", "r²SCAN single point with independent-particle optics (14 atoms, 4×4×4 k-mesh, 1 k-point for the optics, 37 empty bands): 24 s on 4 vCPUs (Intel Xeon).", "Together these used 9.5 vCPU-minutes."]}}